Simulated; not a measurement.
{"formula": "Y4CSeS2", "space_group": "P2/m", "property": "orbital make-up of the electronic states", "method": {"name": "r²SCAN, with Löwdin's projections of the states", "program": "our DFT code", "known_error": "In our tests on 61 crystals, our DFT code and VASP agreed within 0.05 eV on a centre and 1 point on a share nine times in ten, but another choice of orbitals often changes a share by 10 to 60% of itself, and typically moves a centre by 0.1 eV, or by 0.3 for an early metal's d and 0.7 for a metal's p."}, "notes": ["Our DFT code projects the states on free atoms' orbitals, made orthogonal by Löwdin's method, and our own script averages over energy, so counts and shares are approximate.", "A shell's centre is the mean energy of the middle 80% of its filled states, over all its element's atoms, and its marks are the means around their 10% and 90% points. Its count includes its share of the bonds, so a formally empty shell has one too.", "Energies are from the Fermi level, and states are counted down to −17 eV. A shell may have gaps between its marks, so its centre is a mean and needn't be a level. Weight in a distant band can pull a mark far out, and the centre too.", "Densities of states are of both spins, and are converged to about 5%, except beside narrow peaks and in dips. Those at the Fermi level are averaged over about 0.1 eV, so beside a steep edge they take in its tail.", "The rest of the states lies in shells that aren't named, such as most elements' outer s, or in no orbital, as between the atoms. Most metals' empty p shells aren't projected on, so their neighbours' counts and shares take in part of that weight.", "The d shell of Y is wide enough to take in part of the neighbours' states, so its weight in the filled states and at the Fermi level can be too high.", "These states are calculated without spin–orbit coupling, which would split Se 4p."], "values": {"filled_shells": {"Y 4d": {"electrons_per_atom": 2.0, "centre_eV": null, "lower_mark_eV": null, "upper_mark_eV": -0.5}, "C 2p": {"electrons_per_atom": 3.4, "centre_eV": -2.28, "lower_mark_eV": -2.9, "upper_mark_eV": -1.9}, "Se 4p": {"electrons_per_atom": 4.6, "centre_eV": -4.98, "lower_mark_eV": -6.1, "upper_mark_eV": -3.8}, "S 3p": {"electrons_per_atom": 4.7, "centre_eV": -4.89, "lower_mark_eV": -6.2, "upper_mark_eV": -3.5}}, "states_at_the_fermi_level_per_eV_per_atom": 0.29, "mean_states_per_eV_per_atom_in_ranges_from_the_fermi_level": {"−1.5 to 0 eV": 0.17, "−0.3 to 0 eV": 0.31, "0 to 0.3 eV": 0.23, "0 to 1.5 eV": 0.36}, "shares_at_the_fermi_level_percent": {"Y 4d": 83, "S 3p": 5, "C 2p": 4, "Se 4p": 3, "the rest": 6}, "states_at_the_fermi_level_per_eV_per_atom_of_its_element": {"Y 4d": 0.47, "C 2p": 0.08, "Se 4p": 0.065, "S 3p": 0.06}}, "structure": {"cell": {"a": 6.713, "b": 3.838, "c": 6.851, "beta": 108.92}, "sites": [["Y", "2m", 0.2381, 0, 0.7806], ["Y", "2n", 0.2215, 0.5, 0.2152], ["C", "1a", 0, 0, 0], ["Se", "1f", 0, 0.5, 0.5], ["S", "1e", 0.5, 0.5, 0], ["S", "1g", 0.5, 0, 0.5]], "relaxed_in": "r²SCAN", "starting_structure": "a calculated one from the Alexandria database"}, "ground_state": {"method": "r²SCAN", "program": "our DFT code", "energy_above_hull_meV_per_atom": 40, "magnetic_order": "none"}, "notes_on_the_results": {"notes": ["Part of Y 4d lies far down, among the s bands, which pull its lower mark down to −10.7 eV, and can pull its centre too, which comes out at −3.80 eV, so neither is given as a value.", "Within 1.5 eV of the Fermi level the density of states, per eV and atom and averaged over about 0.1 eV, is highest (0.61) at the upper end of that range. Within 1.5 eV of the Fermi level it is lowest (0.014) at the lower end of that range."]}, "run_times": {"this_property": ["Our DFT code, r²SCAN single point with density of states (8 atoms, 324 k-points, 1,870-point k-mesh for the density of states): 29 s on 16 vCPUs (AMD EPYC)."]}}